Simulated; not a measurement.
{"formula": "PbNp(PO4)2", "space_group": "R-3", "property": "Bader charges", "method": {"name": "r²SCAN+U (U = 1 eV on Np), with Bader's analysis of the density", "program": "our DFT code", "known_error": "In our tests on over 100 crystals, our DFT code's and VASP's mean charges of an element differed by 0.01 e in the median, and by about 0.3 e at most, in perchlorates, where our DFT code's match a calculation with all the electrons."}, "notes": ["A Bader charge is not an oxidation state: in a salt it's usually smaller, and in an alloy it also counts how the atoms share the space.", "Our own script averages the atoms' charges, and gives any maximum of the density on a bond between two like atoms of a non-metal or metalloid to those atoms.", "The values leave out spin–orbit coupling.", "The remaining notes are on the crystal's structure and ground state.", "The ground state's moments on neptunium are the spins alone, without the orbital moments that spin–orbit coupling brings. The real moments on neptunium, and their order, may be quite different, or they may vanish.", "r²SCAN+U can choose the wrong magnetic order, or give one to a crystal that really has none."], "caution": "The crystal's structure or ground state is in some doubt; see the notes after the results.", "structure": {"cell": {"a": 4.968, "c": 22.278}, "sites": [["Pb", "3a", 0, 0, 0], ["Np", "3b", 0, 0, 0.5], ["P", "6c", 0, 0, 0.2528], ["O", "6c", 0, 0, 0.3206], ["O", "18f", -0.0082, 0.2879, 0.2282]], "relaxed_in": "r²SCAN+U (U = 1 eV on Np)", "starting_structure": "a calculated one from the Alexandria database"}, "values": {"mean_charges_e": {"Pb": 1.56, "Np": 2.72, "P": 3.86, "O": -1.5}, "mean_basin_volumes_Å3": {"Pb": 21.2, "Np": 16.4, "P": 2.8, "O": 14.4}}, "ground_state": {"method": "r²SCAN+U", "program": "our DFT code", "energy_above_hull_meV_per_atom": 18, "magnetic_order": "ferromagnetic", "kind_of_order_is_decided_in_this_method": false}, "notes_on_the_results": {"notes": ["The remaining notes are on the crystal's structure and ground state.", "The magnetic order is undecided, since the lowest states are too close to rank with confidence.", "The gap depends on the order: in r²SCAN+U and on the same k-points, another state, with opposed spins and no net moment, has a gap that is 0.07 eV wider."]}, "run_times": {"this_property": ["Our DFT code, r²SCAN+U single point with Bader charges (12 atoms, 256 k-points, spin-polarised): 26 s on 16 vCPUs (Intel Xeon)."]}}